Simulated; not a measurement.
{"formula": "Ag5Au4Sn", "space_group": "P-1", "property": "orbital make-up of the electronic states", "method": {"name": "r²SCAN, with Löwdin's projections of the states", "program": "our DFT code", "known_error": "In our tests on 61 crystals, our DFT code and VASP agreed within 0.05 eV on a centre and 1 point on a share nine times in ten, but another choice of orbitals often changes a share by 10 to 60% of itself, and typically moves a centre by 0.1 eV, or by 0.3 for an early metal's d and 0.7 for a metal's p."}, "notes": ["Our DFT code projects the states on free atoms' orbitals, made orthogonal by Löwdin's method, and our own script averages over energy, so counts and shares are approximate.", "A shell's centre is the mean energy of the middle 80% of its filled states, over all its element's atoms, and its marks are the means around their 10% and 90% points. Its count includes its share of the bonds, so a formally empty shell has one too.", "Energies are from the Fermi level, and states are counted down to −12 eV, or −17 for Sn 5s and Sn 5p. A shell may have gaps between its marks, so its centre is a mean and needn't be a level. Weight in a distant band can pull a mark far out, and the centre too.", "Densities of states are of both spins, and are converged to about 5%, except beside narrow peaks and in dips. Those at the Fermi level are averaged over about 0.1 eV, so beside a steep edge they take in its tail.", "These states are calculated without spin–orbit coupling, which would split Au 5d and Sn 5p."], "caution": "Some of these results are doubtful; see the notes after them.", "values": {"filled_shells": {"Ag 4d": {"electrons_per_atom": 9.9, "centre_eV": -4.78, "lower_mark_eV": -6.2, "upper_mark_eV": -3.2}, "Au 5d": {"electrons_per_atom": 9.8, "centre_eV": -4.47, "lower_mark_eV": -6.2, "upper_mark_eV": -2.9}, "Sn 5s": {"electrons_per_atom": 1.7, "centre_eV": -7.51, "lower_mark_eV": -9.8, "upper_mark_eV": -1.4}, "Sn 5p": {"electrons_per_atom": 3.0, "centre_eV": -3.91, "lower_mark_eV": -7.0, "upper_mark_eV": -0.5}}, "states_at_the_fermi_level_per_eV_per_atom": 0.28, "mean_states_per_eV_per_atom_in_ranges_from_the_fermi_level": {"−1.5 to 0 eV": 0.28, "−0.3 to 0 eV": 0.29, "0 to 0.3 eV": 0.27, "0 to 1.5 eV": 0.26}, "shares_at_the_fermi_level_percent": {"Sn 5p": 21, "Au 5d": 12, "Ag 4d": 9, "Sn 5s": 4, "the rest": 55}, "states_at_the_fermi_level_per_eV_per_atom_of_its_element": {"Ag 4d": 0.048, "Au 5d": 0.081, "Sn 5s": 0.11, "Sn 5p": 0.6}}, "structure": {"cell": {"a": 5.037, "b": 5.89, "c": 6.592, "alpha": 76.32, "beta": 75.1, "gamma": 74.74}, "sites": [["Ag", "1a", 0, 0, 0], ["Ag", "2i", 0.2046, 0.2958, 0.5957], ["Ag", "2i", 0.4038, 0.0965, 0.2024], ["Au", "2i", 0.1985, 0.8012, 0.599], ["Au", "2i", 0.3946, 0.606, 0.203], ["Sn", "1c", 0, 0.5, 0]], "relaxed_in": "r²SCAN", "starting_structure": "a calculated one from the Alexandria database"}, "ground_state": {"method": "r²SCAN", "program": "our DFT code", "energy_above_hull_meV_per_atom": 30, "magnetic_order": "none"}, "notes_on_the_results": {"notes": ["Within 1.5 eV of the Fermi level the density of states, per eV and atom and averaged over about 0.1 eV, is highest (0.31) at −1.00 eV. Within 1.5 eV of the Fermi level it is lowest (0.24) at +1.05 eV.", "The rest of the states lies in shells that aren't named, such as most elements' outer s, or in no orbital, as between the atoms. At the Fermi level it is so large that the named shells are a poor description. Most metals' empty p shells aren't projected on, so their neighbours' counts and shares take in part of that weight."]}, "run_times": {"this_property": ["Our DFT code, r²SCAN single point with density of states (10 atoms, 336 k-points, 1,848-point k-mesh for the density of states): 83 s on 16 vCPUs (AMD EPYC)."]}}